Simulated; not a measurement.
{"formula": "YBiO4", "space_group": "C2/c", "property": "surface energy and band edges", "of": {"face": "(0 2 1)", "termination": "half a plane of O, with O at 1.25 Å, half a plane of O at 1.43 Å and O at 1.95 Å beneath it as cut"}, "method": {"name": "r²SCAN on a slab, with HSE06 for the band edges that are marked so", "program": "dft", "known_error": "In our tests on ten faces, ionisation energies were on average 0.4 eV off in HSE06 and 0.8 in r²SCAN, and up to 1.1 and 1.7 too low (MgO), and seven faces' affinities 0.3 and 0.4 eV off on average, and up to 0.9 and 1.2; the surface energy is untested."}, "notes": ["The band edges are the crystal's own, and leave out the face's states in the gap.", "The cut isn't flat, but goes round some atoms.", "The cut breaks 12.2 Bi–O (2.09 to 2.35 Å) and 8.1 Y–O (2.33 to 2.54 Å) bonds per nm², for the two new faces together.", "The slab is bare and stoichiometric. A learned potential (PET-OMat) chose its cut and starting positions, from which r²SCAN relaxed it, with its middle held. A reconstruction may have been missed.", "The remaining notes are on the crystal's structure and ground state.", "The gap in r²SCAN is typically 20 to 30% too narrow, by our tests."], "caution": "Some of these results are doubtful; see the notes after them.", "values": {"surface_energy_J_per_m2": 0.85, "ionisation_energy_eV": 6.58, "electron_affinity_eV": 5.35, "ionisation_energy_hse06_eV": 7.42, "electron_affinity_hse06_eV": 5.19, "gap_at_face_eV": 0.75, "filled_surface_states_above_valence_top_eV": 0.47, "tensile_surface_stress_averaged_over_directions_N_per_m": 1.2, "outer_atoms_move_out_from_slab_middle_A": {"O": -1.07}}, "structure": {"cell": {"a": 7.217, "b": 11.112, "c": 5.237, "beta": 131.08}, "sites": [["Y", "4e", 0, 0.1353, 0.25], ["Bi", "4e", 0, 0.6034, 0.25], ["O", "8f", 0.1755, 0.2822, 0.6691], ["O", "8f", 0.2466, 0.4721, 0.2342]], "relaxed_in": "r²SCAN", "starting_structure": "a calculated one from the Open Quantum Materials Database", "slab": {"atoms": 72, "thickness_A": 19.3, "surface_cell": {"a": 6.82, "b": 7.22, "gamma": 91.4}}}, "ground_state": {"method": "r²SCAN", "program": "dft", "energy_above_hull_meV_per_atom": 0, "magnetic_order": "none"}, "notes_on_the_results": {"notes": ["Relaxing forms new O–O bonds of 1.42 Å.", "It moves O atoms by up to 2.4 Å, so the values are of a face that has rearranged, and may no longer end as it was cut.", "The values leave out spin–orbit coupling, which takes the crystal's gap from 1.23 to 1.26 eV, and can move both band edges."]}, "run_times": {"this_property": ["The learned potential PET-OMat, first guess at the structure, which DFT may not use (12 atoms): 9 s on 4 vCPUs (AMD EPYC).", "The learned potential PET-OMat, screening and relaxations of candidate slabs, 3 runs (at most 128 atoms): from 44 s (1 face) to 7.0 min (13 faces) on 16 vCPUs (AMD EPYC), summing to 9.3 min.", "r²SCAN relaxation in a fixed cell, 6 runs (cell with vacuum): from 11 s (24 atoms, 12 k-points, 7 steps) to 40 s (72 atoms, 9 k-points, 10 steps) on 16 vCPUs, summing to 2.5 min.", "r²SCAN single point, 9 runs: from 11 s (48 atoms, 9 k-points, cell with vacuum) to 3.5 min (60 atoms, 99 k-points, cell with vacuum) on 16 vCPUs (AMD EPYC), summing to 6.8 min.", "r²SCAN single point, 7 runs: from 10 s (12 atoms, 72 k-points) to 24 s (24 atoms, 16 k-points, cell with vacuum) on 4 vCPUs (AMD EPYC), summing to 1.8 min.", "r²SCAN single point with band energies, 3 runs (cell with vacuum): from 27 s (36 atoms, 16 k-points, bands at 38 k-points) to 52 s (72 atoms, 20 k-points, bands at 20 k-points) on 16 vCPUs (AMD EPYC), summing to 2.1 min.", "r²SCAN single point with band energies, 2 runs (12 atoms, bands at 1 k-point): 7 s (45 k-points) and 9 s (112 k-points) on 4 vCPUs (AMD EPYC).", "HSE06 single point (12 atoms, 112 k-points): 20 s on 16 vCPUs (AMD EPYC).", "HSE06 single point, 3 runs (cell with vacuum): from 97 s (24 atoms, 9 k-points) to 37 min (48 atoms, 9 k-points) on 16 vCPUs (AMD EPYC), summing to 42 min.", "Together these used 17 vCPU-hours.", "These runs were for 4 cuts of its faces together."]}}